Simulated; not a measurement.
{"series": "Core levels after adsorption of the compounds MCp2 on bare Ru(0001)", "what_changes": "the central atom M", "about": "These values are gathered from the members' own records, and the series may have further members that aren't given here. A pair of members is compared in the methods that have both. The methods disagree on it if two put it in opposite orders, each by more than any stated margin, and it's otherwise too close to tell if one is within that margin. Signs are counted likewise. A percentage is null where the mean size is within the margin. Agreement between methods doesn't show that they're right.", "quantities": [{"quantity": "shift of the named atom's line from the free molecule's, in eV", "methods_and_checks": ["Plane-wave PAW DFT in VASP 6.6.1, as the difference of total energies with and without a core hole, corrected on a surface for the hole's periodic images. Each functional takes the same structure, which r²SCAN+rVV10 in our DFT code relaxed, mostly from a learned potential's proposal. Each element's binding energies are tied to one measured line, so the functionals' agreement on their size shows little, and it's their changes between members that test them. The runs have a frozen core, and on our test molecules r²SCAN's 2p shifts of Al, Si, P and S were on average 6 to 7% larger than all-electron PySCF's, by up to 0.6 eV, and some metals' were off by as large a share or more. A small shift whose initial- and final-state parts nearly cancel can be off by a larger one. A member with unlike atoms of an element gives the sort that its note names. Unless the quantity names an element, that atom can be of another element from one member to the next, as the one that binds comes first. Outside metals each face has its own zero, its vacuum level, so a change of binding energy between faces includes that of their potentials, and spectra wouldn't show it as it stands. Members can differ in their site and coverage, and their own records have the known errors."], "members": [{"member": "MgCp2", "note": "2p3/2 of Mg in MgCp2, bonded to 2 C, and to 4 Ru of the surface; counted from free MgCp2's Mg bonded to 10 C; its own record has a doubt; its sort is unchecked against measurements", "r²SCAN": -1.88, "RPBE": -1.92, "PBEsol": -1.69}, {"member": "RuCp2", "note": "3d5/2 of Ru in RuCp2, bonded to H and 6 C, and to 3 Ru of the surface; counted from free RuCp2's Ru bonded to 10 C; its own record has a doubt; its sort is unchecked against measurements", "r²SCAN": -0.81, "RPBE": -0.91, "PBEsol": -0.66}], "agreement": {"margin": 0.1, "all methods": {"on_each_member's_sign": {"agree": 2, "disagree": 0}, "on_each_pair's_order": {"agree": 1, "disagree": 0}}, "RPBE against r²SCAN": {"on_each_member's_sign": {"agree": 2, "disagree": 0}, "on_each_pair's_order": {"agree": 1, "disagree": 0}, "mean_difference": -0.07, "mean_absolute_difference_as_percent_of_the_mean_size": 5.2, "mean_absolute_difference_in_changes_between_members_as_percent_of_their_mean_size": 5.6}, "PBEsol against r²SCAN": {"on_each_member's_sign": {"agree": 2, "disagree": 0}, "on_each_pair's_order": {"agree": 1, "disagree": 0}, "mean_difference": 0.17, "mean_absolute_difference_as_percent_of_the_mean_size": 12.6, "mean_absolute_difference_in_changes_between_members_as_percent_of_their_mean_size": 3.7}}}, {"quantity": "C 1s binding energy from the Fermi level, in eV", "methods_and_checks": ["Plane-wave PAW DFT in VASP 6.6.1, as the difference of total energies with and without a core hole, corrected on a surface for the hole's periodic images. Each functional takes the same structure, which r²SCAN+rVV10 in our DFT code relaxed, mostly from a learned potential's proposal. Each element's binding energies are tied to one measured line, so the functionals' agreement on their size shows little, and it's their changes between members that test them. The runs have a frozen core, and on our test molecules r²SCAN's 2p shifts of Al, Si, P and S were on average 6 to 7% larger than all-electron PySCF's, by up to 0.6 eV, and some metals' were off by as large a share or more. A small shift whose initial- and final-state parts nearly cancel can be off by a larger one. A member with unlike atoms of an element gives the sort that its note names. Unless the quantity names an element, that atom can be of another element from one member to the next, as the one that binds comes first. Outside metals each face has its own zero, its vacuum level, so a change of binding energy between faces includes that of their potentials, and spectra wouldn't show it as it stands. Members can differ in their site and coverage, and their own records have the known errors."], "members": [{"member": "MgCp2", "note": "1s of C in MgCp2, bonded to H and 2 C, and to 3 Ru of the surface; its own record has a doubt; its sort is unchecked against measurements", "r²SCAN": 284.93, "RPBE": 284.93, "PBEsol": 285.03}, {"member": "CoCp2", "note": "1s of C in CoCp2, bonded to H, 2 C and Co, and to Ru of the surface; its sort is unchecked against measurements", "r²SCAN": 284.68, "RPBE": 284.78, "PBEsol": 284.88}, {"member": "NiCp2", "note": "1s of C in NiCp2, bonded to H and 2 C, and to 3 Ru of the surface; its own record has a doubt; its sort is unchecked against measurements", "r²SCAN": 284.64, "RPBE": 284.64, "PBEsol": 284.74}, {"member": "RuCp2", "note": "1s of C in RuCp2, bonded to H, 2 C and Ru, and to Ru of the surface; its own record has a doubt; its sort is unchecked against measurements", "r²SCAN": 284.26, "RPBE": 284.31, "PBEsol": 284.44}], "agreement": {"margin": 0.1, "all methods": {"on_each_member's_sign": {"agree": 4, "disagree": 0}, "on_each_pair's_order": {"agree": 5, "disagree": 0, "too_close_to_tell": 1}}, "RPBE against r²SCAN": {"on_each_member's_sign": {"agree": 4, "disagree": 0}, "on_each_pair's_order": {"agree": 5, "disagree": 0, "too_close_to_tell": 1}, "mean_difference": 0.0375, "mean_absolute_difference_as_percent_of_the_mean_size": 0.0, "mean_absolute_difference_in_changes_between_members_as_percent_of_their_mean_size": 17.1}, "PBEsol against r²SCAN": {"on_each_member's_sign": {"agree": 4, "disagree": 0}, "on_each_pair's_order": {"agree": 5, "disagree": 0, "too_close_to_tell": 1}, "mean_difference": 0.145, "mean_absolute_difference_as_percent_of_the_mean_size": 0.1, "mean_absolute_difference_in_changes_between_members_as_percent_of_their_mean_size": 18.5}}}, {"quantity": "shift from the substrate's own line, of a surface atom that the species has changed, in eV", "methods_and_checks": ["Plane-wave PAW DFT in VASP 6.6.1, as the difference of total energies with and without a core hole, corrected on a surface for the hole's periodic images. Each functional takes the same structure, which r²SCAN+rVV10 in our DFT code relaxed, mostly from a learned potential's proposal. Each element's binding energies are tied to one measured line, so the functionals' agreement on their size shows little, and it's their changes between members that test them. The runs have a frozen core, and on our test molecules r²SCAN's 2p shifts of Al, Si, P and S were on average 6 to 7% larger than all-electron PySCF's, by up to 0.6 eV, and some metals' were off by as large a share or more. A small shift whose initial- and final-state parts nearly cancel can be off by a larger one. A member with unlike atoms of an element gives the sort that its note names. Unless the quantity names an element, that atom can be of another element from one member to the next, as the one that binds comes first. Outside metals each face has its own zero, its vacuum level, so a change of binding energy between faces includes that of their potentials, and spectra wouldn't show it as it stands. Members can differ in their site and coverage, and their own records have the known errors."], "members": [{"member": "MgCp2", "note": "3d5/2 of surface Ru bonded to H and 9 Ru, and to C of the species; its own record has a doubt; its sort is unchecked against measurements", "r²SCAN": -0.28, "RPBE": -0.28, "PBEsol": -0.26}, {"member": "CoCp2", "note": "3d5/2 of surface Ru bonded to 9 Ru, and to C of the species; its sort is unchecked against measurements", "r²SCAN": -0.37, "RPBE": -0.36, "PBEsol": -0.33}, {"member": "NiCp2", "note": "3d5/2 of surface Ru bonded to 9 Ru, and to 2 C of the species; its own record has a doubt; its sort is unchecked against measurements", "r²SCAN": -0.3, "RPBE": -0.28, "PBEsol": -0.26}, {"member": "RuCp2", "note": "3d5/2 of surface Ru bonded to 9 Ru, and to C and Ru of the species; its own record has a doubt; its sort is unchecked against measurements", "r²SCAN": -0.16, "RPBE": -0.14, "PBEsol": -0.13}], "agreement": {"margin": 0.1, "all methods": {"on_each_member's_sign": {"agree": 4, "disagree": 0}, "on_each_pair's_order": {"agree": 3, "disagree": 0, "too_close_to_tell": 3}}, "RPBE against r²SCAN": {"on_each_member's_sign": {"agree": 4, "disagree": 0}, "on_each_pair's_order": {"agree": 3, "disagree": 0, "too_close_to_tell": 3}, "mean_difference": 0.0125, "mean_absolute_difference_as_percent_of_the_mean_size": 4.5, "mean_absolute_difference_in_changes_between_members_as_percent_of_their_mean_size": 10.8}, "PBEsol against r²SCAN": {"on_each_member's_sign": {"agree": 4, "disagree": 0}, "on_each_pair's_order": {"agree": 3, "disagree": 0, "too_close_to_tell": 3}, "mean_difference": 0.0325, "mean_absolute_difference_as_percent_of_the_mean_size": 11.7, "mean_absolute_difference_in_changes_between_members_as_percent_of_their_mean_size": 10.8}}}]}